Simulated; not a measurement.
{"formula": "Pd3Se2", "space_group": "C2/c", "property": "optical response and colour of a metal", "method": {"name": "r²SCAN", "program": "dft", "known_error": "In our tests on 21 metals, its reflectance near 633 nm missed the measured one by 4 percentage points in the median, but by 19 to 28 in copper, TiN and AuAl₂, and in an earlier test by 38 in VN."}, "notes": ["The spectrum is that of independent particles, without local fields or spin–orbit coupling. The free electrons' damping isn't calculated, but taken as 0.1 eV. The transitions between bands are smeared by 0.1 eV, and their lifetimes, which would smooth peaks and dips, are left out.", "A reflectance is a flat surface's at normal incidence, and the colour is that of its mirror reflection in daylight. They and ε are means over polarisations. The film is free-standing and has that mean ε, and the sunlight is AM1.5G. The sphere is far smaller than the wavelength, and a value for a range is a mean over photon energy.", "The lowest plasmon is taken as the first energy at which ε₁ rises through zero with an ε₂ under 2, or under 5 if that zero is sharp. The strongest peak of energy loss can lie far higher. Over 8 eV ε₁ often grazes zero, so the plasmon can be many eV wide, and another zero could have counted. Its energy hasn't been tested against measurement.", "The remaining notes are on the crystal's structure and ground state.", "The crystal's structure is within 0.1 Å of space group Ibam."], "caution": "The crystal's structure or ground state is in some doubt; see the notes after the results.", "structure": {"cell": {"a": 11.823, "b": 6.296, "c": 5.239, "beta": 116.13}, "sites": [["Pd", "4e", 0, 0.0042, 0.25], ["Pd", "8f", 0.1155, 0.3752, 0.111], ["Se", "8f", 0.1485, 0.2394, 0.6514]], "relaxed_in": "r²SCAN", "starting_structure": "a calculated one from the Alexandria database"}, "values": {"unscreened_plasma_energy_of_free_electrons_eV": 3.64, "least_unscreened_plasma_energy_over_polarisations_eV": 3.4, "polarisation_of_plasmon_and_onset": "in the direction in which the crystal conducts best", "lowest_plasmon_eV": 16.84, "interband_onset_eV": null, "reflectance_percent": {"450 nm": 54, "550 nm": 53, "633 nm": 59, "650 nm": 59}, "permittivity_at_633_nm": {"ε1": -5.0, "ε2": 17}, "interband_ε2": {"0.5 eV": 58, "0.75 eV": 46, "1 eV": 37, "1.25 eV": 27, "1.5 eV": 21, "2 eV": 16, "3 eV": 9.6, "5 eV": 5.1}, "plasmonic_quality_−ε1/ε2_at_633_nm": 0.29, "colour_CIELAB": {"L*": 79, "a*": 3, "b*": 2, "C*": 4}, "sunlight_absorbed_by_an_opaque_piece_percent": 39, "daylight_through_a_10_nm_film_percent": 29, "width_of_hyperbolic_range_eV": 0.0, "absorption_of_a_small_sphere_in_water_um2_per_um3": {"400 to 700 nm": 21, "700 to 1350 nm": 5.5}, "mean_interband_ε2_from_800_to_2500_nm": 37}, "ground_state": {"method": "r²SCAN", "program": "dft", "energy_above_hull_meV_per_atom": 83, "magnetic_order": "none"}, "notes_on_the_results": {"notes": ["The free electrons' plasma energy is 3.64 eV (3.9 at 9° from c, 3.6 along b and 3.4 nearly perpendicular to the bc plane). The plasmon is given for light polarised in the direction in which the crystal conducts best. That polarisation's ε₁ first rises through zero at 4.13 eV, but with an ε₂ of 5.1 that is too damped to count as a plasmon. The lowest zero that is sharp, or has little loss, is the plasmon at 16.84 eV.", "For light polarised in the direction in which the crystal conducts best, the ε₂ of the transitions between bands is already over 1 at 0.3 eV, the lowest energy that is looked at, so no onset is given. A clear window, in which it stays under 1 just above the plasmon, is looked for only where the plasmon lies under 5 eV.", "At 633 nm, by axis, ε is −11 + 14i perpendicular to the bc plane, −2.7 + 20i along c and −1.7 + 17i along b. Depending on the polarisation, the reflectance runs from 53 to 67%, a contrast of 13 points by the unrounded values.", "Between 0.5 and 5 eV, a small sphere of it in water absorbs with its most prominent peak at 3.96 eV, where its cross-section for each volume is 64 μm² per μm³ and ε is −1.0 + 5.4i for the polarisation that absorbs most. The sphere's plasmon needs ε₁ near −3.5 and a small ε₂.", "From 6.61 eV to 7.07 eV, ε₁ is negative for one polarisation and positive for another, and that is the widest of several such stretches. But to count as hyperbolic it has to be larger in size than ε₂ in both, and no such range is 0.05 eV wide. Within that stretch it comes nearest at 6.76 eV, where ε is −0.26 + 4.8i perpendicular to the bc plane and 0.46 + 4.5i along c.", "The remaining notes are on the crystal's structure and ground state.", "Another structure of this formula, one built by analogy with a form of Ni₃Se₂, in space group R32, lies 67 meV per atom below the crystal."]}, "run_times": {"this_property": ["r²SCAN single point with independent-particle optics (10 atoms, 320 k-points, 160-point k-mesh for the optics, 170 bands, k·p interpolation between the k-points): 2.5 min on 4 vCPUs (AMD EPYC)."]}}